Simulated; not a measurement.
{"formula": "Mg6Ir3Zn", "space_group": "C2/m", "property": "orbital make-up of the electronic states", "method": {"name": "r²SCAN, with Löwdin's projections of the states", "program": "our DFT code", "known_error": "In our tests on 61 crystals, our DFT code and VASP agreed within 0.05 eV on a centre and 1 point on a share nine times in ten, but another choice of orbitals often changes a share by 10 to 60% of itself, and typically moves a centre by 0.1 eV, or by 0.3 for an early metal's d and 0.7 for a metal's p."}, "notes": ["Our DFT code projects the states on free atoms' orbitals, made orthogonal by Löwdin's method, and our own script averages over energy, so counts and shares are approximate.", "A shell's centre is the mean energy of the middle 80% of its filled states, over all its element's atoms, and its marks are the means around their 10% and 90% points. Its count includes its share of the bonds, so a formally empty shell has one too.", "In our tests against measurement (in arXiv:1505.05245 and arXiv:2007.11150), r²SCAN put the d states of Zn and Cd 1.6 to 3.2 eV too high.", "Energies are from the Fermi level, and states are counted down to −12 eV, or −17 for Zn 3d. A shell may have gaps between its marks, so its centre is a mean and needn't be a level. Weight in a distant band can pull a mark far out, and the centre too.", "Densities of states are of both spins, and are converged to about 5%, except beside narrow peaks and in dips. Those at the Fermi level are averaged over about 0.1 eV, so beside a steep edge they take in its tail.", "These states are calculated without spin–orbit coupling, which would split Ir 5d."], "caution": "Some of these results are doubtful; see the notes after them.", "structure": {"cell": {"a": 10.099, "b": 4.461, "c": 8.659, "beta": 116.18}, "sites": [["Mg", "4i", 0.0447, 0, 0.7184], ["Mg", "4i", 0.2904, 0, 0.6165], ["Mg", "4i", 0.3512, 0, 0.004], ["Ir", "2a", 0, 0, 0], ["Ir", "4i", 0.2518, 0, 0.2497], ["Zn", "2d", 0, 0.5, 0.5]], "relaxed_in": "r²SCAN", "starting_structure": "a calculated one from the Alexandria database"}, "values": {"filled_shells": {"Ir 5d": {"electrons_per_atom": 8.5, "centre_eV": -2.85, "lower_mark_eV": -4.5, "upper_mark_eV": -1.2}, "Zn 3d": {"electrons_per_atom": 10.0, "centre_eV": -7.41, "lower_mark_eV": -7.5, "upper_mark_eV": -7.2}}, "states_at_the_fermi_level_per_eV_per_atom": 0.43, "mean_states_per_eV_per_atom_in_ranges_from_the_fermi_level": {"−1.5 to 0 eV": 0.42, "−0.3 to 0 eV": 0.34, "0 to 0.3 eV": 0.54, "0 to 1.5 eV": 0.41}, "shares_at_the_fermi_level_percent": {"Ir 5d": 46, "the rest": 54}, "states_at_the_fermi_level_per_eV_per_atom_of_its_element": {"Ir 5d": 0.66, "Zn 3d": 0.008}}, "ground_state": {"method": "r²SCAN", "program": "our DFT code", "energy_above_hull_meV_per_atom": 84, "magnetic_order": "none"}, "notes_on_the_results": {"notes": ["Within 1.5 eV of the Fermi level the density of states, per eV and atom and averaged over about 0.1 eV, is highest (0.58) at +0.20 eV. Within 1.5 eV of the Fermi level it is lowest (0.31) at +1.25 eV.", "The rest of the states lies in shells that aren't named, such as most elements' outer s, or in no orbital, as between the atoms. At the Fermi level it is so large that the named shells are a poor description. Most metals' empty p shells aren't projected on, so their neighbours' counts and shares take in part of that weight."]}, "run_times": {"this_property": ["Our DFT code, r²SCAN single point with density of states (10 atoms, 9×9×9 k-mesh, 17×17×17 k-mesh for the density of states): 73 s on 16 vCPUs (AMD EPYC)."]}}